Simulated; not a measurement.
{"formula": "HfRuGa", "space_group": "P-62m", "property": "optical response and colour of a metal", "method": {"name": "r²SCAN", "program": "dft", "known_error": "In our tests on 21 metals, its reflectance near 633 nm missed the measured one by 4 percentage points in the median, but by 19 to 28 in copper, TiN and AuAl₂, and in an earlier test by 38 in VN."}, "notes": ["The spectrum is that of independent particles, without local fields or spin–orbit coupling. The free electrons' damping isn't calculated, but taken as 0.1 eV. The transitions between bands are smeared by 0.1 eV, and their lifetimes, which would smooth peaks and dips, are left out.", "A reflectance is a flat surface's at normal incidence, and the colour is that of its mirror reflection in daylight. They and ε are means over polarisations. The film is free-standing and has that mean ε, and the sunlight is AM1.5G. The sphere is far smaller than the wavelength, and a value for a range is a mean over photon energy. The dip is the lowest clear local minimum from 390 to 750 nm, and its place is only rough.", "The lowest plasmon is taken as the first energy at which ε₁ rises through zero with an ε₂ under 2, or under 5 if that zero is sharp. The strongest peak of energy loss can lie far higher. Over 8 eV ε₁ often grazes zero, so the plasmon can be many eV wide, and another zero could have counted. Its energy hasn't been tested against measurement."], "values": {"unscreened_plasma_energy_of_free_electrons_eV": 3.42, "least_unscreened_plasma_energy_over_polarisations_eV": 3.26, "polarisation_of_plasmon_and_onset": "along c", "lowest_plasmon_eV": 18.78, "interband_onset_eV": null, "reflectance_percent": {"450 nm": 50, "550 nm": 43, "633 nm": 43, "650 nm": 44}, "permittivity_at_633_nm": {"ε1": 5.2, "ε2": 13}, "dip_in_reflectance": {"wavelength_nm": 600, "reflectance_percent": 41}, "interband_ε2": {"0.5 eV": 67, "0.75 eV": 31, "1 eV": 31, "1.25 eV": 27, "1.5 eV": 22, "2 eV": 12, "3 eV": 19, "5 eV": 13}, "colour_CIELAB": {"L*": 72, "a*": 0, "b*": -7, "C*": 7}, "sunlight_absorbed_by_an_opaque_piece_percent": 47, "daylight_through_a_10_nm_film_percent": 28, "width_of_hyperbolic_range_eV": 0.0, "absorption_of_a_small_sphere_in_water_um2_per_um3": {"400 to 700 nm": 10, "700 to 1350 nm": 5.9}, "mean_interband_ε2_from_800_to_2500_nm": 32}, "structure": {"cell": {"a": 7.262, "c": 3.248}, "sites": [["Hf", "3f", 0.3902, 0, 0], ["Ru", "1a", 0, 0, 0], ["Ru", "2d", "1/3", "2/3", 0.5], ["Ga", "3g", 0.7249, 0, 0.5]], "relaxed_in": "r²SCAN", "starting_structure": "a calculated one from the Alexandria database"}, "ground_state": {"method": "r²SCAN", "program": "dft", "energy_above_hull_meV_per_atom": 63, "magnetic_order": "none"}, "notes_on_the_results": {"notes": ["The free electrons' plasma energy is 3.42 eV (3.3 across c and 3.7 along c). The plasmon is given for light polarised along c, where the crystal conducts best. That polarisation's ε₁ first rises through zero at 0.86 eV, but with an ε₂ of 25 that is too damped to count as a plasmon. The lowest zero that is sharp, or has little loss, is the plasmon at 18.78 eV.", "Up to 8 eV, the mean ε₂ of the transitions between bands has a local peak of 22 at 2.8 eV. For light polarised along c, the ε₂ of the transitions between bands is already over 1 at 0.3 eV, the lowest energy that is looked at, so no onset is given. A clear window, in which it stays under 1 just above the plasmon, is looked for only where the plasmon lies under 5 eV.", "At 633 nm, by axis, ε is 7.8 + 12i across c and −0.14 + 14i along c. Depending on the polarisation, it reflects 40% across c and 48% along c, a contrast of 8 points.", "Between 0.5 and 5 eV, a small sphere of it in water absorbs with its most prominent peak at 1.96 eV, where its cross-section for each volume is 11 μm² per μm³ and ε is −0.12 + 14i for the polarisation that absorbs most. By 5 eV that cross-section has risen further, to 41. The sphere's plasmon needs ε₁ near −3.5 and a small ε₂.", "From 4.38 eV to 4.70 eV, ε₁ is negative for one polarisation and positive for another, and that is the widest of several such stretches. But to count as hyperbolic it has to be larger in size than ε₂ in both, and no such range is 0.05 eV wide. Within that stretch it comes nearest at 4.47 eV, where ε is −1.6 + 17i across c and 1.5 + 16i along c.", "The remaining notes are on the crystal's structure and ground state.", "The crystal lies 63 meV per atom above another structure of this formula, one built by analogy with a form of HfRuSi, in space group P-62m too but with its atoms arranged differently."]}, "run_times": {"this_property": ["r²SCAN single point with independent-particle optics (9 atoms, 468 k-points, 159 bands, k·p interpolation between the k-points): 2.4 min on 4 vCPUs (Intel Xeon)."]}}